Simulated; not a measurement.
{"formula": "Mn2N", "space_group": "Pbcn", "property": "magnetic moments under pressure", "method": {"name": "r²SCAN, from cells of slightly less and more volume with the shape and atoms relaxed, at 0 K", "program": "dft", "known_error": "In our tests of r²SCAN on three strongly magnetic metals, the net moment's fall with pressure was within 12% of the measured one in two of them, but three times too small in YFe₂, and in 29 crystals whose d ln m/d ln V was 1 or more, another meta-GGA found no magnetic order in half, and typically differed by a factor of two in the rest."}, "notes": ["r²SCAN can give V, Cr or Mn moments that are too large, or that the real metal lacks, and may then make it far too soft. In one test, on ten metals in which a third or more of the atoms were of those elements and had at least 1 μB, three bulk moduli were 24 to 43% below the measured ones, and the rest within 18%.", "The remaining notes are on the crystal's structure and ground state.", "r²SCAN can give a metal moments that are too large, or that the real one lacks, and can choose the wrong order.", "r²SCAN's large moments on Mn made several metals' volumes over 5% too large in our tests."], "caution": "The crystal's structure or ground state is in some doubt; see the notes after the results.", "values": {"log_moment_slope_with_log_volume": 0.9, "hydrostatic_bulk_modulus_GPa": 110}, "structure": {"cell": {"a": 4.64, "b": 5.755, "c": 4.985}, "sites": [["Mn", "8d", 0.2473, 0.1255, 0.0874], ["N", "4c", 0, 0.3705, 0.25]], "relaxed_in": "r²SCAN", "starting_structure": "a calculated one from the Materials Project"}, "ground_state": {"method": "r²SCAN", "program": "dft", "energy_above_hull_meV_per_atom": 38, "magnetic_order": "antiferromagnetic"}, "notes_on_the_results": {"notes": ["With 2% less and more volume (steps of 0.02 in ln V), and the shape and atoms relaxed, in the same magnetic order, the pressure changes by +2.26 and −2.12 GPa, which is a bulk modulus of 110 GPa. Each 1% of volume changes a by 0.34%, b by 0.30% and c by 0.36%.", "The integral of the spin density's size, which is 2.52 μB per atom, changes by −1.87% when squeezed and by +1.75% when stretched, so d ln m/d ln V is 0.90.", "The remaining notes are on the crystal's structure and ground state.", "Another structure of this formula, one built by analogy in space group P4_2/mnm, lies 33 meV per atom below the crystal.", "A non-collinear magnetic order, of which none was calculated, is likely to be lower.", "In its magnetic order, a distortion strains the crystal by up to 0.3% and shifts atoms by up to 0.04 Å, which is averaged out in the structure that is given."]}, "run_times": {"this_property": ["r²SCAN relaxation in a fixed cell, 7 runs (24 atoms, 336 k-points, spin-polarised): from 2.9 min (3 steps) to 12 min (5 steps) on 16 vCPUs, summing to 48 min."]}}